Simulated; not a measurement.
{"material": "amorphous Be₀.₉Hf₀.₁O₁.₁ on Si", "family": "amorphous insulators on silicon, germanium and other cubic channels", "design": {"channel": "Si", "host": "Be", "guest": "Hf", "share": 0.1, "nitrogen": 0}, "what": "one periodic stack of amorphous Be₀.₉Hf₀.₁O₁.₁ and Si(001), with two interfaces", "formula": "Be67Hf7O97Si88", "method": "A stack is periodic, with two abrupt interfaces on Si(001), and has no native oxide, interlayer, hydrogen or fixed charge. The insulator has just enough extra anions to take the electrons of the faces' cut bonds. The insulator was melted and quenched between the faces by the learned potential PET-MAD, with every mass set to 25 u, under restraints that keep the channel whole, its back bonds free of anions, the anions apart and the film unpolarised. Then r²SCAN relaxed it for up to about eight steps at one k-point, with the channel's inner planes held, and lined up the two sides by the potentials at their atoms. The insulator's edges are medians over 6 cells of the glass alone, which PET-MAD quenched and r²SCAN relaxed. They are from PBE0 with 1/ε∞ of exact exchange, in one snapshot of PET-MAD's zero-point and 300 K vibrations. The channel's edges are HSE06's at r²SCAN's lattice, with the valence edge raised as spin–orbit coupling raises r²SCAN's. The code is our DFT code, but for the channel's lattice and spin–orbit shift and the glass's ε∞, which are VASP's.", "check_against_measurements": {"summary": "This method failed its check, against internal photoemission from one group on 12 channels and photoemission from seven groups on silicon. Between channels, a change in the insulator's conduction edge over the channel's valence edge was 0.68 eV off (root mean square), where 0.5 was allowed and predicting no change gives 0.70. A change of insulator was 0.69 eV off for electrons, against 0.64, and 0.87 for holes, against 0.92. Without silica, both were about twice as far off as predicting no change. Against internal photoemission, the conduction edges of insulators other than silica lay 0.5 eV too low on silicon, on average, and 0.5 eV too high on germanium. Barriers for holes were 0.7 eV too high on average, and Al₂O₃'s and HfO₂'s on silicon 0.9 to 2.3 eV too high. Nine of the alloy channels weren't compared, SiGe among them. The channel's gap, which the barrier for electrons subtracts, is unchecked, as are the density, the permittivity and the bonds.", "properties": {}}, "caveats": ["The potential feels no long-range field, and it sets where the ions near the interface end up, and so the interface's dipole. Melting eight pairs again in r²SCAN moved their mean barriers by up to 0.7 eV, and the standard errors leave that out.", "A stack has a gap if r²SCAN gives it over 0.3 eV at its one k-point. The others are averaged in, and the mean is unsound if they are the majority.", "By our own rule, a cell is partly crystallised if its cations' strongest Bragg peak is over half a perfect crystal's. Glassy ones have 0.15 to 0.4 of it, and some lie between.", "The hybrid's gaps of these glasses can miss those of real films by about 2 eV either way. Silica's is 9.9 eV against a measured 8.9 (Afanas'ev and Stesmans, 2000)."], "this_stack": {"electron_barrier_ev": 3.47, "hole_barrier_ev": 3.076, "r2scan_gap_at_one_k_point_ev": 0.071}, "mean_of_all_stacks": {"electron_barrier_ev": 2.727, "hole_barrier_ev": 3.819, "percent_with_a_gap": 80.0}, "partly_crystallised": false, "strongest_bragg_peak_of_the_cations": 0.208, "mean_atom_of_the_channel_faces": {"bonds_to_insulator_anions": 1.875, "bonds_to_insulator_cations": 0.0, "bonds_along_the_face": 0.125, "share_with_under_four_bonds": 0.0}, "largest_force_left_ev_angstrom": 0.064, "quench_ps": 14.4, "structure_from_learned_potential": {"lattice_angstrom": [[10.88, 0.0, 0.0], [0.0, 10.88, 0.0], [0.0, 0.0, 30.091]], "sites_fractional": [["Si", 0.9951, 0.9807, 0.4548], ["Si", 0.2877, 0.2882, 0.4616], ["Si", 0.9694, 0.4915, 0.4576], ["Si", 0.2848, 0.7764, 0.4578], ["Si", 0.4863, 0.9855, 0.4524], ["Si", 0.7889, 0.261, 0.4486], ["Si", 0.5089, 0.4864, 0.4515], ["Si", 0.7814, 0.7773, 0.4558], ["Si", 0.1324, 0.3866, 0.4157], ["Si", 0.3739, 0.1329, 0.4115], ["Si", 0.1351, 0.8716, 0.41], ["Si", 0.3887, 0.6319, 0.4104], ["Si", 0.6379, 0.3695, 0.4065], ["Si", 0.8928, 0.1196, 0.4051], ["Si", 0.6314, 0.8771, 0.4093], ["Si", 0.8773, 0.632, 0.4079], ["Si", 0.0122, 0.2583, 0.3638], ["Si", 0.2513, 0.0049, 0.364], ["Si", 0.0069, 0.7521, 0.3627], ["Si", 0.2539, 0.5067, 0.3654], ["Si", 0.5018, 0.2493, 0.363], ["Si", 0.7536, 0.003, 0.3623], ["Si", 0.5068, 0.7532, 0.3625], ["Si", 0.7537, 0.5042, 0.3619], ["Si", 0.125, 0.125, 0.3164], ["Si", 0.375, 0.375, 0.3164], ["Si", 0.125, 0.625, 0.3164], ["Si", 0.375, 0.875, 0.3164], ["Si", 0.625, 0.125, 0.3164], ["Si", 0.875, 0.375, 0.3164], ["Si", 0.625, 0.625, 0.3164], ["Si", 0.875, 0.875, 0.3164], ["Si", 0.0, 0.0, 0.2712], ["Si", 0.25, 0.25, 0.2712], ["Si", 0.0, 0.5, 0.2712], ["Si", 0.25, 0.75, 0.2712], ["Si", 0.5, 0.0, 0.2712], ["Si", 0.75, 0.25, 0.2712], ["Si", 0.5, 0.5, 0.2712], ["Si", 0.75, 0.75, 0.2712], ["Si", 0.125, 0.375, 0.226], ["Si", 0.375, 0.125, 0.226], ["Si", 0.125, 0.875, 0.226], ["Si", 0.375, 0.625, 0.226], ["Si", 0.625, 0.375, 0.226], ["Si", 0.875, 0.125, 0.226], ["Si", 0.625, 0.875, 0.226], ["Si", 0.875, 0.625, 0.226], ["Si", 0.0, 0.25, 0.1808], ["Si", 0.25, 0.0, 0.1808], ["Si", 0.0, 0.75, 0.1808], ["Si", 0.25, 0.5, 0.1808], ["Si", 0.5, 0.25, 0.1808], ["Si", 0.75, 0.0, 0.1808], ["Si", 0.5, 0.75, 0.1808], ["Si", 0.75, 0.5, 0.1808], ["Si", 0.125, 0.125, 0.1356], ["Si", 0.375, 0.375, 0.1356], ["Si", 0.125, 0.625, 0.1356], ["Si", 0.375, 0.875, 0.1356], ["Si", 0.625, 0.125, 0.1356], ["Si", 0.875, 0.375, 0.1356], ["Si", 0.625, 0.625, 0.1356], ["Si", 0.875, 0.875, 0.1356], ["Si", 0.9983, 0.9989, 0.0896], ["Si", 0.2527, 0.248, 0.0899], ["Si", 0.9991, 0.5007, 0.0913], ["Si", 0.2522, 0.7469, 0.0908], ["Si", 0.5001, 0.0008, 0.0915], ["Si", 0.7471, 0.2532, 0.0921], ["Si", 0.5025, 0.4972, 0.089], ["Si", 0.7506, 0.7518, 0.0883], ["Si", 0.1222, 0.3714, 0.0478], ["Si", 0.3807, 0.1245, 0.0448], ["Si", 0.1271, 0.8718, 0.0463], ["Si", 0.3765, 0.6207, 0.0446], ["Si", 0.6271, 0.3708, 0.043], ["Si", 0.8667, 0.1278, 0.0477], ["Si", 0.625, 0.8842, 0.0446], ["Si", 0.8783, 0.6241, 0.0441], ["Si", 0.9848, 0.2584, 0.0026], ["Si", 0.2749, 0.9747, 0.0025], ["Si", 0.0253, 0.7292, 0.9992], ["Si", 0.2266, 0.5113, 0.0021], ["Si", 0.5303, 0.2175, 0.9978], ["Si", 0.7029, 0.0551, 0.0017], ["Si", 0.4841, 0.7698, 0.0022], ["Si", 0.782, 0.4709, 0.9996], ["O", 0.8336, 0.4477, 0.6415], ["O", 0.3875, 0.8833, 0.4703], ["Be", 0.0943, 0.5204, 0.7747], ["Be", 0.3476, 0.391, 0.7024], ["O", 0.7892, 0.5595, 0.5626], ["O", 0.2376, 0.2194, 0.8082], ["Be", 0.1728, 0.4308, 0.9085], ["O", 0.2442, 0.4661, 0.6726], ["O", 0.4772, 0.2677, 0.949], ["Be", 0.9798, 0.925, 0.6485], ["O", 0.8458, 0.3341, 0.5649], ["O", 0.3256, 0.9422, 0.843], ["O", 0.3767, 0.8688, 0.9902], ["O", 0.053, 0.4282, 0.7329], ["O", 0.4114, 0.4896, 0.7341], ["O", 0.7063, 0.0171, 0.5538], ["O", 0.139, 0.832, 0.8869], ["Be", 0.5004, 0.5952, 0.6222], ["O", 0.5579, 0.0396, 0.4962], ["O", 0.785, 0.8434, 0.7019], ["Be", 0.2944, 0.1868, 0.877], ["Be", 0.3115, 0.3717, 0.5465], ["Be", 0.869, 0.7891, 0.6092], ["O", 0.9735, 0.8242, 0.7625], ["O", 0.0484, 0.1849, 0.9635], ["Be", 0.7602, 0.3555, 0.605], ["Hf", 0.7008, 0.3374, 0.819], ["O", 0.8811, 0.37, 0.4654], ["Be", 0.5046, 0.4318, 0.8614], ["O", 0.6889, 0.3366, 0.6994], ["O", 0.4524, 0.7853, 0.7943], ["O", 0.5049, 0.8914, 0.5757], ["Be", 0.3572, 0.1873, 0.6845], ["O", 0.5556, 0.6203, 0.5704], ["Be", 0.5064, 0.5626, 0.7047], ["Be", 0.0522, 0.7357, 0.5989], ["Be", 0.4646, 0.724, 0.8405], ["O", 0.5632, 0.897, 0.7363], ["O", 0.7636, 0.192, 0.4974], ["O", 0.3299, 0.6781, 0.8533], ["Be", 0.4637, 0.7818, 0.7361], ["Be", 0.2062, 0.7064, 0.8819], ["O", 0.627, 0.5081, 0.8461], ["Be", 0.4947, 0.7549, 0.5827], ["O", 0.8085, 0.9935, 0.7818], ["Be", 0.1386, 0.1147, 0.9341], ["O", 0.2855, 0.334, 0.8862], ["Be", 0.6762, 0.0691, 0.7901], ["Be", 0.053, 0.0739, 0.5456], ["O", 0.4222, 0.1264, 0.8795], ["O", 0.6317, 0.3135, 0.6135], ["O", 0.8803, 0.8863, 0.4696], ["Be", 0.8605, 0.0536, 0.9213], ["O", 0.594, 0.7244, 0.8613], ["Be", 0.851, 0.2124, 0.5408], ["O", 0.7836, 0.697, 0.6352], ["Be", 0.9694, 0.4013, 0.6269], ["O", 0.1277, 0.6202, 0.9916], ["O", 0.8604, 0.3927, 0.8487], ["Hf", 0.8434, 0.4516, 0.7185], ["O", 0.2598, 0.2679, 0.5132], ["O", 0.2172, 0.3344, 0.593], ["O", 0.4152, 0.7076, 0.6219], ["Be", 0.7937, 0.5729, 0.6147], ["O", 0.4977, 0.1269, 0.5794], ["O", 0.0547, 0.3278, 0.6578], ["O", 0.1536, 0.0794, 0.5809], ["O", 0.1776, 0.4765, 0.8151], ["Be", 0.6608, 0.7852, 0.7277], ["O", 0.3316, 0.8147, 0.7183], ["O", 0.0604, 0.0427, 0.4962], ["Be", 0.1053, 0.0632, 0.7107], ["O", 0.7201, 0.7808, 0.7786], ["O", 0.142, 0.6324, 0.7354], ["O", 0.9986, 0.2103, 0.821], ["O", 0.753, 0.7088, 0.504], ["Be", 0.97, 0.2295, 0.7709], ["O", 0.2633, 0.4398, 0.9565], ["Be", 0.5655, 0.02, 0.7089], ["Be", 0.5097, 0.2192, 0.8984], ["O", 0.2988, 0.1439, 0.6375], ["Be", 0.5065, 0.4983, 0.5445], ["Be", 0.8237, 0.0183, 0.58], ["O", 0.9156, 0.9455, 0.8919], ["O", 0.1707, 0.1095, 0.8825], ["O", 0.7325, 0.5237, 0.9535], ["O", 0.2188, 0.0328, 0.739], ["Be", 0.5626, 0.8829, 0.7883], ["Be", 0.1898, 0.9556, 0.8626], ["Be", 0.2647, 0.3547, 0.8287], ["Be", 0.7382, 0.9228, 0.6607], ["O", 0.2592, 0.2691, 0.717], ["O", 0.144, 0.5816, 0.8942], ["O", 0.1857, 0.7083, 0.5903], ["Be", 0.2268, 0.7468, 0.7429], ["O", 0.2448, 0.507, 0.5427], ["Be", 0.0835, 0.8814, 0.7882], ["O", 0.5614, 0.0013, 0.815], ["Be", 0.183, 0.3746, 0.6411], ["Be", 0.1014, 0.3013, 0.7081], ["O", 0.5459, 0.7126, 0.9586], ["O", 0.7378, 0.1622, 0.8241], ["Be", 0.8645, 0.7289, 0.6782], ["Be", 0.4438, 0.0243, 0.8444], ["O", 0.941, 0.7507, 0.5666], ["Be", 0.9908, 0.6832, 0.751], ["Be", 0.1277, 0.1405, 0.8306], ["Be", 0.5265, 0.2687, 0.5822], ["O", 0.0585, 0.1822, 0.7356], ["Hf", 0.8959, 0.0554, 0.8373], ["O", 0.1991, 0.8019, 0.7885], ["O", 0.453, 0.378, 0.5608], ["Be", 0.8346, 0.8696, 0.7575], ["O", 0.8422, 0.6408, 0.8718], ["Be", 0.8776, 0.6626, 0.5332], ["O", 0.8477, 0.2798, 0.7528], ["O", 0.044, 0.3774, 0.8953], ["O", 0.2351, 0.7244, 0.5033], ["Be", 0.1496, 0.5194, 0.705], ["Hf", 0.4459, 0.0082, 0.627], ["O", 0.4004, 0.3896, 0.464], ["Be", 0.4549, 0.4269, 0.7762], ["O", 0.8829, 0.1691, 0.8935], ["Hf", 0.9885, 0.5304, 0.8597], ["Hf", 0.7373, 0.6383, 0.8181], ["O", 0.0753, 0.0143, 0.6646], ["O", 0.8847, 0.3654, 0.9889], ["O", 0.993, 0.7837, 0.6456], ["O", 0.8444, 0.9398, 0.6239], ["Be", 0.3218, 0.9581, 0.7171], ["Be", 0.1881, 0.0208, 0.628], ["Be", 0.56, 0.0083, 0.5518], ["O", 0.4711, 0.4906, 0.9099], ["Be", 0.2958, 0.5524, 0.8306], ["O", 0.4209, 0.0518, 0.6975], ["O", 0.2242, 0.0296, 0.958], ["Be", 0.9432, 0.2887, 0.8739], ["O", 0.4654, 0.2919, 0.6863], ["Be", 0.2885, 0.7719, 0.6177], ["Be", 0.5622, 0.2698, 0.7271], ["O", 0.5603, 0.6817, 0.7206], ["O", 0.9205, 0.1064, 0.5622], ["Hf", 0.6136, 0.6021, 0.9127], ["O", 0.6398, 0.1322, 0.7358], ["O", 0.9788, 0.5932, 0.7956], ["O", 0.7623, 0.026, 0.9549], ["O", 0.0193, 0.4764, 0.5876], ["Be", 0.6728, 0.6089, 0.5318], ["Be", 0.0097, 0.8483, 0.9097], ["O", 0.9605, 0.549, 0.5083], ["O", 0.5754, 0.5244, 0.4996], ["O", 0.7491, 0.4979, 0.772], ["O", 0.9785, 0.7889, 0.9547], ["O", 0.396, 0.4475, 0.8234], ["Be", 0.7438, 0.2231, 0.7245], ["Be", 0.1463, 0.4471, 0.5704], ["Be", 0.3783, 0.389, 0.9279], ["Be", 0.2206, 0.1757, 0.7566], ["Be", 0.3193, 0.8347, 0.811], ["Be", 0.6905, 0.0765, 0.5089], ["O", 0.9011, 0.6269, 0.7125], ["O", 0.2851, 0.9103, 0.6296], ["O", 0.5432, 0.5092, 0.6581], ["O", 0.5533, 0.3279, 0.7742], ["Be", 0.2265, 0.1914, 0.595], ["O", 0.5762, 0.3062, 0.8683], ["Be", 0.9064, 0.4654, 0.552], ["O", 0.6144, 0.988, 0.6588], ["Be", 0.5803, 0.3659, 0.6597], ["Be", 0.2213, 0.6463, 0.5441], ["O", 0.0795, 0.9946, 0.8207]]}, "structure_after_r2scan": {"lattice_angstrom": [[10.88, 0.0, 0.0], [0.0, 10.88, 0.0], [0.0, 0.0, 30.091]], "sites_fractional": [["Si", 0.9916, 0.9774, 0.453], ["Si", 0.2839, 0.2854, 0.4588], ["Si", 0.9647, 0.4879, 0.455], ["Si", 0.2782, 0.7713, 0.4528], ["Si", 0.4785, 0.9811, 0.4512], ["Si", 0.7845, 0.257, 0.4458], ["Si", 0.5055, 0.4839, 0.4498], ["Si", 0.7769, 0.7746, 0.4537], ["Si", 0.1294, 0.3853, 0.4137], ["Si", 0.3704, 0.1299, 0.4099], ["Si", 0.131, 0.871, 0.4068], ["Si", 0.3876, 0.6288, 0.4077], ["Si", 0.6348, 0.3675, 0.4048], ["Si", 0.891, 0.117, 0.4031], ["Si", 0.6275, 0.8761, 0.4082], ["Si", 0.8739, 0.6299, 0.406], ["Si", 0.0104, 0.2573, 0.3633], ["Si", 0.2497, 0.0035, 0.3628], ["Si", 0.0035, 0.7504, 0.3617], ["Si", 0.2525, 0.5045, 0.3644], ["Si", 0.499, 0.2471, 0.3624], ["Si", 0.7511, 0.0007, 0.3619], ["Si", 0.5053, 0.7525, 0.3617], ["Si", 0.7516, 0.502, 0.3613], ["Si", 0.125, 0.125, 0.3164], ["Si", 0.375, 0.375, 0.3164], ["Si", 0.125, 0.625, 0.3164], ["Si", 0.375, 0.875, 0.3164], ["Si", 0.625, 0.125, 0.3164], ["Si", 0.875, 0.375, 0.3164], ["Si", 0.625, 0.625, 0.3164], ["Si", 0.875, 0.875, 0.3164], ["Si", 0.0, 0.0, 0.2712], ["Si", 0.25, 0.25, 0.2712], ["Si", 0.0, 0.5, 0.2712], ["Si", 0.25, 0.75, 0.2712], ["Si", 0.5, 0.0, 0.2712], ["Si", 0.75, 0.25, 0.2712], ["Si", 0.5, 0.5, 0.2712], ["Si", 0.75, 0.75, 0.2712], ["Si", 0.125, 0.375, 0.226], ["Si", 0.375, 0.125, 0.226], ["Si", 0.125, 0.875, 0.226], ["Si", 0.375, 0.625, 0.226], ["Si", 0.625, 0.375, 0.226], ["Si", 0.875, 0.125, 0.226], ["Si", 0.625, 0.875, 0.226], ["Si", 0.875, 0.625, 0.226], ["Si", 0.0, 0.25, 0.1808], ["Si", 0.25, 0.0, 0.1808], ["Si", 0.0, 0.75, 0.1808], ["Si", 0.25, 0.5, 0.1808], ["Si", 0.5, 0.25, 0.1808], ["Si", 0.75, 0.0, 0.1808], ["Si", 0.5, 0.75, 0.1808], ["Si", 0.75, 0.5, 0.1808], ["Si", 0.125, 0.125, 0.1356], ["Si", 0.375, 0.375, 0.1356], ["Si", 0.125, 0.625, 0.1356], ["Si", 0.375, 0.875, 0.1356], ["Si", 0.625, 0.125, 0.1356], ["Si", 0.875, 0.375, 0.1356], ["Si", 0.625, 0.625, 0.1356], ["Si", 0.875, 0.875, 0.1356], ["Si", 0.9951, 0.001, 0.0899], ["Si", 0.2481, 0.2505, 0.0898], ["Si", 0.9965, 0.4998, 0.0903], ["Si", 0.2473, 0.7504, 0.0908], ["Si", 0.4991, 0.0014, 0.0915], ["Si", 0.7426, 0.2573, 0.0925], ["Si", 0.4986, 0.5009, 0.0886], ["Si", 0.7476, 0.7528, 0.0875], ["Si", 0.1131, 0.3649, 0.0448], ["Si", 0.3758, 0.1253, 0.046], ["Si", 0.1206, 0.8734, 0.0455], ["Si", 0.3678, 0.6224, 0.0442], ["Si", 0.6208, 0.3726, 0.0424], ["Si", 0.8561, 0.1247, 0.0492], ["Si", 0.6202, 0.8842, 0.0426], ["Si", 0.8727, 0.6219, 0.0429], ["Si", 0.9653, 0.2507, 0.0012], ["Si", 0.2664, 0.9821, 0.0028], ["Si", 0.0195, 0.7282, 0.9991], ["Si", 0.2164, 0.5116, 0.0022], ["Si", 0.5229, 0.2176, 0.9992], ["Si", 0.6941, 0.0592, 0.0011], ["Si", 0.4691, 0.776, 0.0021], ["Si", 0.7736, 0.4703, 0.998], ["O", 0.8293, 0.4418, 0.6379], ["O", 0.3795, 0.8773, 0.4668], ["Be", 0.0868, 0.5146, 0.7695], ["Be", 0.34, 0.3904, 0.702], ["O", 0.784, 0.5565, 0.5596], ["O", 0.2268, 0.2172, 0.8056], ["Be", 0.1677, 0.4261, 0.9094], ["O", 0.2415, 0.464, 0.6693], ["O", 0.4665, 0.267, 0.9502], ["Be", 0.9746, 0.9265, 0.645], ["O", 0.8285, 0.329, 0.5609], ["O", 0.3109, 0.9419, 0.8418], ["O", 0.3649, 0.8761, 0.9872], ["O", 0.0473, 0.4276, 0.7271], ["O", 0.4006, 0.4897, 0.7343], ["O", 0.6972, 0.0224, 0.5526], ["O", 0.133, 0.8312, 0.8891], ["Be", 0.4915, 0.5944, 0.6217], ["O", 0.5472, 0.0358, 0.495], ["O", 0.7629, 0.8391, 0.6972], ["Be", 0.2799, 0.1832, 0.883], ["Be", 0.3065, 0.3666, 0.5443], ["Be", 0.8753, 0.7856, 0.607], ["O", 0.9675, 0.8225, 0.7601], ["O", 0.9995, 0.1593, 0.9596], ["Be", 0.7523, 0.3506, 0.604], ["Hf", 0.6863, 0.3407, 0.8213], ["O", 0.8791, 0.3644, 0.4609], ["Be", 0.4888, 0.4317, 0.8629], ["O", 0.6803, 0.3428, 0.6997], ["O", 0.4434, 0.7878, 0.7938], ["O", 0.4982, 0.8908, 0.5749], ["Be", 0.3487, 0.1868, 0.6846], ["O", 0.5499, 0.619, 0.5687], ["Be", 0.4953, 0.5635, 0.7049], ["Be", 0.0544, 0.7461, 0.59], ["Be", 0.4641, 0.729, 0.8401], ["O", 0.5554, 0.9009, 0.7373], ["O", 0.7553, 0.1868, 0.4934], ["O", 0.3278, 0.693, 0.853], ["Be", 0.4543, 0.7816, 0.7362], ["Be", 0.2083, 0.7129, 0.884], ["O", 0.6164, 0.5089, 0.8495], ["Be", 0.4901, 0.7544, 0.5821], ["O", 0.7959, 0.9857, 0.7885], ["Be", 0.1128, 0.1058, 0.9329], ["O", 0.271, 0.329, 0.8868], ["Be", 0.6661, 0.0685, 0.7929], ["Be", 0.0475, 0.0706, 0.5437], ["O", 0.4074, 0.1239, 0.8825], ["O", 0.6221, 0.3132, 0.6134], ["O", 0.8771, 0.8828, 0.4656], ["Be", 0.8753, 0.0868, 0.9293], ["O", 0.5918, 0.7262, 0.8617], ["Be", 0.8395, 0.2066, 0.5384], ["O", 0.7847, 0.6931, 0.6305], ["Be", 0.966, 0.3976, 0.6254], ["O", 0.1223, 0.6211, 0.9873], ["O", 0.8532, 0.4026, 0.8482], ["Hf", 0.8317, 0.4531, 0.7218], ["O", 0.2573, 0.2627, 0.5099], ["O", 0.2159, 0.3312, 0.5898], ["O", 0.407, 0.706, 0.6198], ["Be", 0.7942, 0.5668, 0.6118], ["O", 0.4869, 0.1264, 0.5784], ["O", 0.0547, 0.3211, 0.6534], ["O", 0.1473, 0.0775, 0.579], ["O", 0.1616, 0.4699, 0.812], ["Be", 0.6522, 0.7873, 0.7291], ["O", 0.323, 0.815, 0.7181], ["O", 0.0594, 0.0368, 0.4941], ["Be", 0.0953, 0.0615, 0.7091], ["O", 0.727, 0.765, 0.775], ["O", 0.1326, 0.6335, 0.7305], ["O", 0.9902, 0.2012, 0.8168], ["O", 0.7456, 0.7062, 0.501], ["Be", 0.9599, 0.221, 0.7682], ["O", 0.2518, 0.4364, 0.9569], ["Be", 0.5577, 0.0232, 0.7084], ["Be", 0.4981, 0.2163, 0.9002], ["O", 0.291, 0.1439, 0.6366], ["Be", 0.5024, 0.4962, 0.5436], ["Be", 0.8162, 0.0166, 0.5785], ["O", 0.9319, 0.9731, 0.8993], ["O", 0.156, 0.109, 0.8822], ["O", 0.7196, 0.5256, 0.9521], ["O", 0.2078, 0.0319, 0.7379], ["Be", 0.5264, 0.9023, 0.7871], ["Be", 0.1752, 0.9543, 0.8617], ["Be", 0.253, 0.3503, 0.8274], ["Be", 0.7266, 0.9237, 0.6578], ["O", 0.2507, 0.2677, 0.7152], ["O", 0.1667, 0.5731, 0.8852], ["O", 0.1863, 0.7093, 0.582], ["Be", 0.2181, 0.7442, 0.7423], ["O", 0.2371, 0.4997, 0.5379], ["Be", 0.0747, 0.8759, 0.7887], ["O", 0.5409, 0.0132, 0.815], ["Be", 0.1828, 0.3689, 0.6388], ["Be", 0.0926, 0.299, 0.7048], ["O", 0.5263, 0.7178, 0.9576], ["O", 0.7267, 0.1669, 0.8234], ["Be", 0.823, 0.7202, 0.679], ["Be", 0.4242, 0.0274, 0.8458], ["O", 0.9361, 0.7506, 0.5605], ["Be", 0.9804, 0.6812, 0.7469], ["Be", 0.1183, 0.1369, 0.8287], ["Be", 0.5183, 0.2674, 0.5819], ["O", 0.0469, 0.1814, 0.7314], ["Hf", 0.8854, 0.0653, 0.842], ["O", 0.1885, 0.7921, 0.7888], ["O", 0.4483, 0.3749, 0.5576], ["Be", 0.8312, 0.8644, 0.7655], ["O", 0.8634, 0.6556, 0.8648], ["Be", 0.8717, 0.6575, 0.5306], ["O", 0.841, 0.2789, 0.7512], ["O", 0.0313, 0.3896, 0.8994], ["O", 0.2185, 0.7103, 0.4948], ["Be", 0.1443, 0.5197, 0.7008], ["Hf", 0.4356, 0.0086, 0.627], ["O", 0.3965, 0.386, 0.4589], ["Be", 0.4402, 0.4313, 0.7783], ["O", 0.8618, 0.1898, 0.8929], ["Hf", 0.9927, 0.5295, 0.8535], ["Hf", 0.7316, 0.6391, 0.8207], ["O", 0.0676, 0.0168, 0.6623], ["O", 0.873, 0.3622, 0.9848], ["O", 0.0039, 0.794, 0.6349], ["O", 0.8357, 0.9391, 0.6218], ["Be", 0.312, 0.9576, 0.7176], ["Be", 0.179, 0.0181, 0.6268], ["Be", 0.5512, 0.0094, 0.5524], ["O", 0.4531, 0.4883, 0.911], ["Be", 0.27, 0.5533, 0.8409], ["O", 0.4109, 0.051, 0.6971], ["O", 0.2117, 0.0508, 0.961], ["Be", 0.9184, 0.3133, 0.8834], ["O", 0.4578, 0.2913, 0.6864], ["Be", 0.2807, 0.7706, 0.6139], ["Be", 0.5504, 0.2706, 0.7287], ["O", 0.5499, 0.6846, 0.719], ["O", 0.9135, 0.1012, 0.558], ["Hf", 0.5921, 0.6019, 0.9146], ["O", 0.6298, 0.1353, 0.7351], ["O", 0.9676, 0.5811, 0.7879], ["O", 0.7553, 0.0466, 0.9536], ["O", 0.0115, 0.4646, 0.5832], ["Be", 0.6671, 0.6081, 0.5306], ["Be", 0.0054, 0.8564, 0.9128], ["O", 0.953, 0.5438, 0.5052], ["O", 0.5689, 0.5227, 0.4977], ["O", 0.7339, 0.4968, 0.7741], ["O", 0.9687, 0.7882, 0.955], ["O", 0.3794, 0.4512, 0.8256], ["Be", 0.7332, 0.2269, 0.7243], ["Be", 0.1406, 0.4409, 0.5673], ["Be", 0.3676, 0.3835, 0.9304], ["Be", 0.2107, 0.1752, 0.7551], ["Be", 0.3055, 0.82, 0.8155], ["Be", 0.679, 0.0754, 0.5072], ["O", 0.8856, 0.6265, 0.7089], ["O", 0.2766, 0.9083, 0.6268], ["O", 0.5318, 0.5092, 0.6578], ["O", 0.5407, 0.3319, 0.7753], ["Be", 0.22, 0.1885, 0.5941], ["O", 0.5588, 0.3046, 0.8687], ["Be", 0.8968, 0.4574, 0.5495], ["O", 0.6044, 0.9915, 0.6576], ["Be", 0.5724, 0.3665, 0.6602], ["Be", 0.2151, 0.639, 0.5379], ["O", 0.0692, 0.9873, 0.8214]]}, "definitions": "The barrier for holes is the channel's valence edge less the insulator's, and that for electrons is the insulator's conduction edge less the channel's. By our own rule, the glass's valence edge passes over one filled level for every 20 anions, which in oxides usually puts it 0.2 to 0.7 eV under the highest, and with nitrogen can put it further. Its conduction edge passes over up to as many empty levels that are spread over fewer than ten atoms.", "run_times": ["r²SCAN and HSE06 on the channel's crystal in our DFT code (8 atoms): 26 s on 16 vCPUs (Intel Xeon).", "melt, quench and vibrations of the glass with PET-MAD, 6 runs (141 atoms): 4,063 to 6,472 s each on 4 vCPUs (AMD EPYC).", "r²SCAN relaxation of the glass in our DFT code, 6 runs (141 atoms): 141 to 442 s each on 16 vCPUs (AMD EPYC, Intel Xeon).", "levels of the glass in our DFT code, once with HSE06 and twice with dielectric-dependent PBE0, 6 runs (141 atoms): 190 to 374 s each on 16 vCPUs (AMD EPYC).", "melt and quench of the insulator on the channel with PET-MAD, 10 runs (259 atoms): 1,436 to 1,662 s each on 16 vCPUs (AMD EPYC).", "r²SCAN relaxation of the stack in our DFT code, 10 runs (259 atoms): 116 to 471 s each on 16 vCPUs (AMD EPYC, Intel Xeon)."]}